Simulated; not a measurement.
{"formula": "Na6MgS4", "space_group": "P6_3mc", "property": "point defect", "of": {"defect": "interstitial Mg"}, "method": {"name": "HSE06 supercell at one k-point, with the atoms held where r²SCAN left them after a search in PBEsol, and corrected for its size", "program": "VASP 6.6.1, with our DFT code for the band gap and the permittivities, and pydefect 0.10.1 for the correction"}, "notes": ["Charges from +2 to 0 were calculated, in a supercell of 66 atoms whose images lie 11.4 Å apart. There, at one mean-value k-point, away from Γ, VASP relaxed seven defect structures with PBEsol, and then, with r²SCAN, the best at each charge that the defect held. A relaxation stops, often at its first step in the second functional, once it is predicted to gain under 4 meV more in the first or 8 meV in the second, and that gain is counted. One that runs out of steps may have up to 50 meV left. The size correction (after Kumagai and Oba) uses a static permittivity of 7.9.", "The remaining notes are on the crystal's structure and ground state.", "The gap in r²SCAN is typically 20 to 30% too narrow, by our tests."], "caution": "Some of these results are doubtful; see the notes after them.", "values": {"host_band_gap_eV": 3.56, "stable_charges": [2, 0], "further_charges_may_be_stable": true, "transition_levels": [{"charges": "+2/0", "above_valence_band_eV": 3.25, "below_conduction_band_eV": 0.31}]}, "structure": {"cell": {"a": 9.001, "c": 6.933}, "sites": [["Na", "6c", 0.146, 0.854, 0], ["Na", "6c", 0.467, 0.533, 0.3301], ["Mg", "2b", "1/3", "2/3", 0.713], ["S", "2b", "1/3", "2/3", 0.0632], ["S", "6c", 0.1856, 0.8144, 0.6041]], "relaxed_in": "r²SCAN", "starting_structure": "a guess, made by putting other elements into another crystal's structure, and relaxing or resizing it with learned potentials"}, "ground_state": {"method": "r²SCAN", "program": "our DFT code", "energy_above_hull_meV_per_atom": 0, "magnetic_order": "none"}, "notes_on_the_results": {"notes": ["VASP then ran HSE06 on three of the defect's structures and on the perfect cell, with the atoms held. Those are the states that were stable in r²SCAN or might become so, and the hybrid hasn't tested any other charge. The valence-band top is the perfect cell's highest level, moved by r²SCAN's step from its k-point to the true top, and the gap of 3.6 eV is HSE06's by our DFT code.", "As the Fermi level rises through the gap, the defect's charge goes from +2 to 0. (+2/0) lies 3.25 eV above the valence-band top and 0.31 eV below the conduction-band bottom. It takes more than one electron at once (negative U), and there the charge +1 lies 0.19 eV higher. No negative state was found to be stable in the gap.", "Counting from the valence-band top, the study from r²SCAN's energies, in the same gap, has (+2/0) at 3.32 eV.", "At a charge of +2, it has 4 S at 2.48 to 2.56 Å and 2 Na at 2.96 to 3.00 Å, and one Na atom has moved 2.0 Å away from it. At a charge of 0, it has 3 S at 2.84 to 3.08 Å and 6 Na at 2.94 to 3.35 Å, and 2 Na atoms have moved 0.9 Å away from it.", "No run was made at a negative charge, since the search stops where PBEsol shows no level of the defect's own for more electrons, so such a state isn't ruled out.", "Only its likeliest places were calculated, so a lower one may have been missed. At a charge of +2 it has pushed one Na so far that it may have taken that atom's site, and left that atom as the interstitial. The two may then cost less apart. Only the nearest neighbours are listed, so longer bonds may be left out.", "HSE06 often makes so wide a gap too narrow, by a few tenths of an eV or, in the widest, by over 2 eV, so levels may lie further from one edge or both than is given, and one just inside the true gap may be missed."], "on_the_method": {"known_error": "This sort of defect wasn't checked systematically, but donors' levels deeper than 0.1 eV were 0.3 eV from measured ones on average, and anion vacancies' 0.5 eV."}}, "run_times": {"this_property": ["Our DFT code, r²SCAN single point (22 atoms, 36 k-points): 21 s on 4 vCPUs (Intel Xeon).", "Our DFT code, HSE06 single point (22 atoms, 12 k-points): 41 s on 16 vCPUs (Intel Xeon).", "Our DFT code, r²SCAN single point with band energies (22 atoms, 80 k-points, bands at 4 k-points): 26 s on 4 vCPUs (Intel Xeon).", "Our DFT code, r²SCAN DFPT Γ-point phonons, permittivity and Born charges with their ground state (22 atoms, 36 k-points, further k-points of its own for the field's response): 86 s on 16 vCPUs (Intel Xeon).", "pydefect, finite-size charge corrections, 9 runs: 2 to 3 s each on 4 vCPUs, summing to 21 s.", "Its runs, timed or not, include those on the perfect crystal, and the semilocal search for the defect's structures."]}}